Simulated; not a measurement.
{"material": "amorphous La₀.₈Ti₀.₂O₁.₆ on InGaAs₂", "family": "amorphous insulators on silicon, germanium and other cubic channels", "design": {"channel": "InGaAs2", "host": "La", "guest": "Ti", "share": 0.2, "nitrogen": 0}, "what": "one periodic stack of amorphous La₀.₈Ti₀.₂O₁.₆ and InGaAs₂(001), with two interfaces", "formula": "Ga24In24La40Ti10As40O92", "method": "A stack is periodic, with two abrupt interfaces on InGaAs₂(001), and has no native oxide, interlayer, hydrogen or fixed charge. Both of the channel's faces end in Ga and In. The insulator has just enough extra anions to take the electrons of the faces' cut bonds. The channel is an unstrained, ordered cell of eight atoms, and not a random alloy. The insulator was melted and quenched between the faces by the learned potential PET-MAD, with every mass set to 25 u, under restraints that keep the channel whole, its back bonds free of anions, the anions apart and the film unpolarised. Then r²SCAN relaxed it for up to about eight steps at one k-point, with the channel's inner planes held, and lined up the two sides by the potentials at their atoms. The insulator's edges are medians over 6 cells of the glass alone, which PET-MAD quenched and r²SCAN relaxed. They are from PBE0 with 1/ε∞ of exact exchange, in one snapshot of PET-MAD's zero-point and 300 K vibrations. The channel's edges are HSE06's at r²SCAN's lattice, with the valence edge raised as spin–orbit coupling raises r²SCAN's. The code is our DFT code, but for the channel's lattice and spin–orbit shift and the glass's ε∞, which are VASP's.", "check_against_measurements": {"summary": "This method failed its check, against internal photoemission from one group on 12 channels and photoemission from seven groups on silicon. Between channels, a change in the insulator's conduction edge over the channel's valence edge was 0.68 eV off (root mean square), where 0.5 was allowed and predicting no change gives 0.70. A change of insulator was 0.69 eV off for electrons, against 0.64, and 0.87 for holes, against 0.92. Without silica, both were about twice as far off as predicting no change. Against internal photoemission, the conduction edges of insulators other than silica lay 0.5 eV too low on silicon, on average, and 0.5 eV too high on germanium. Barriers for holes were 0.7 eV too high on average, and Al₂O₃'s and HfO₂'s on silicon 0.9 to 2.3 eV too high. Nine of the alloy channels weren't compared, SiGe among them. The channel's gap, which the barrier for electrons subtracts, is unchecked, as are the density, the permittivity and the bonds.", "properties": {}}, "caveats": ["The potential feels no long-range field, and it sets where the ions near the interface end up, and so the interface's dipole. Melting eight pairs again in r²SCAN moved their mean barriers by up to 0.7 eV, and the standard errors leave that out.", "A stack has a gap if r²SCAN gives it over 0.3 eV at its one k-point. The others are averaged in, and the mean is unsound if they are the majority.", "By our own rule, a cell is partly crystallised if its cations' strongest Bragg peak is over half a perfect crystal's. Glassy ones have 0.15 to 0.4 of it, and some lie between.", "The hybrid's gaps of these glasses can miss those of real films by about 2 eV either way. Silica's is 9.9 eV against a measured 8.9 (Afanas'ev and Stesmans, 2000)."], "this_stack": {"electron_barrier_ev": 2.769, "hole_barrier_ev": 2.163, "r2scan_gap_at_one_k_point_ev": 1.596}, "mean_of_all_stacks": {"electron_barrier_ev": 2.928, "hole_barrier_ev": 2.005, "percent_with_a_gap": 100.0}, "partly_crystallised": false, "strongest_bragg_peak_of_the_cations": 0.229, "mean_atom_of_the_channel_faces": {"bonds_to_insulator_anions": 2.0, "bonds_to_insulator_cations": 0.0, "bonds_along_the_face": 0.0, "share_with_under_four_bonds": 0.0}, "largest_force_left_ev_angstrom": 0.468, "quench_ps": 13.8, "structure_from_learned_potential": {"lattice_angstrom": [[11.782, 0.0, 0.0], [0.0, 11.782, 0.0], [0.0, 0.0, 33.782]], "sites_fractional": [["Ga", 0.0106, 0.0141, 0.4414], ["In", 0.2218, 0.2244, 0.4358], ["Ga", 0.0125, 0.4878, 0.4315], ["In", 0.3047, 0.7888, 0.4423], ["Ga", 0.5049, 0.0017, 0.4308], ["In", 0.7242, 0.2146, 0.4328], ["Ga", 0.5107, 0.524, 0.4313], ["In", 0.7147, 0.7129, 0.4361], ["As", 0.1265, 0.3704, 0.3887], ["As", 0.3826, 0.1281, 0.3921], ["As", 0.1178, 0.8675, 0.4018], ["As", 0.3902, 0.6434, 0.3907], ["As", 0.6133, 0.371, 0.3922], ["As", 0.8909, 0.1237, 0.3937], ["As", 0.6179, 0.8669, 0.3913], ["As", 0.885, 0.6226, 0.3952], ["Ga", 0.9993, 0.2502, 0.3478], ["In", 0.245, 0.9952, 0.3509], ["Ga", 0.0012, 0.75, 0.3511], ["In", 0.258, 0.5072, 0.3484], ["Ga", 0.4975, 0.2516, 0.348], ["In", 0.7536, 0.9994, 0.3492], ["Ga", 0.5041, 0.7544, 0.3455], ["In", 0.751, 0.4973, 0.3494], ["As", 0.1151, 0.125, 0.3052], ["As", 0.385, 0.375, 0.3052], ["As", 0.1151, 0.625, 0.3052], ["As", 0.385, 0.875, 0.3052], ["As", 0.6151, 0.125, 0.3052], ["As", 0.885, 0.375, 0.3052], ["As", 0.6151, 0.625, 0.3052], ["As", 0.885, 0.875, 0.3052], ["Ga", 0.0, 0.0, 0.2616], ["In", 0.25, 0.25, 0.2616], ["Ga", 0.0, 0.5, 0.2616], ["In", 0.25, 0.75, 0.2616], ["Ga", 0.5, 0.0, 0.2616], ["In", 0.75, 0.25, 0.2616], ["Ga", 0.5, 0.5, 0.2616], ["In", 0.75, 0.75, 0.2616], ["As", 0.1151, 0.375, 0.218], ["As", 0.385, 0.125, 0.218], ["As", 0.1151, 0.875, 0.218], ["As", 0.385, 0.625, 0.218], ["As", 0.6151, 0.375, 0.218], ["As", 0.885, 0.125, 0.218], ["As", 0.6151, 0.875, 0.218], ["As", 0.885, 0.625, 0.218], ["Ga", 0.0, 0.25, 0.1744], ["In", 0.25, 0.0, 0.1744], ["Ga", 0.0, 0.75, 0.1744], ["In", 0.25, 0.5, 0.1744], ["Ga", 0.5, 0.25, 0.1744], ["In", 0.75, 0.0, 0.1744], ["Ga", 0.5, 0.75, 0.1744], ["In", 0.75, 0.5, 0.1744], ["As", 0.1151, 0.125, 0.1308], ["As", 0.385, 0.375, 0.1308], ["As", 0.1151, 0.625, 0.1308], ["As", 0.385, 0.875, 0.1308], ["As", 0.6151, 0.125, 0.1308], ["As", 0.885, 0.375, 0.1308], ["As", 0.6151, 0.625, 0.1308], ["As", 0.885, 0.875, 0.1308], ["Ga", 0.9968, 0.0047, 0.0897], ["In", 0.2494, 0.2487, 0.0862], ["Ga", 0.0031, 0.5005, 0.0868], ["In", 0.25, 0.747, 0.0871], ["Ga", 0.4974, 0.005, 0.0891], ["In", 0.7412, 0.2569, 0.0854], ["Ga", 0.498, 0.5019, 0.0858], ["In", 0.7578, 0.7412, 0.0873], ["As", 0.1086, 0.3705, 0.042], ["As", 0.3905, 0.1291, 0.042], ["As", 0.1141, 0.8848, 0.0479], ["As", 0.3773, 0.6182, 0.0398], ["As", 0.6073, 0.3826, 0.0366], ["As", 0.8752, 0.1198, 0.0445], ["As", 0.6111, 0.8712, 0.0511], ["As", 0.8976, 0.6269, 0.0395], ["Ga", 0.978, 0.2486, 0.0015], ["In", 0.269, 0.9806, 0.0043], ["Ga", 0.9903, 0.7876, 0.0003], ["In", 0.2573, 0.4708, 0.9958], ["Ga", 0.4781, 0.262, 0.9919], ["In", 0.7457, 0.9802, 0.0055], ["Ga", 0.4936, 0.766, 0.0055], ["In", 0.7728, 0.4866, 0.998], ["O", 0.1282, 0.3494, 0.8886], ["Ti", 0.9604, 0.8009, 0.5977], ["O", 0.8831, 0.1763, 0.6482], ["O", 0.8668, 0.3506, 0.8882], ["La", 0.0072, 0.9959, 0.9337], ["O", 0.4593, 0.247, 0.6168], ["O", 0.6278, 0.649, 0.8835], ["La", 0.2612, 0.4659, 0.5005], ["O", 0.4694, 0.3686, 0.6875], ["O", 0.338, 0.8791, 0.8111], ["O", 0.8008, 0.1037, 0.562], ["O", 0.0521, 0.1945, 0.958], ["La", 0.6301, 0.9107, 0.737], ["O", 0.0746, 0.2729, 0.7928], ["O", 0.1706, 0.075, 0.5566], ["La", 0.5423, 0.3437, 0.5065], ["La", 0.9705, 0.709, 0.4966], ["Ti", 0.8607, 0.389, 0.5004], ["Ti", 0.0999, 0.1294, 0.7736], ["O", 0.7895, 0.7712, 0.7291], ["O", 0.6649, 0.2898, 0.7203], ["La", 0.7241, 0.974, 0.511], ["La", 0.9898, 0.2232, 0.856], ["O", 0.1933, 0.576, 0.5575], ["O", 0.3853, 0.0172, 0.5805], ["O", 0.1085, 0.0931, 0.8841], ["La", 0.1197, 0.43, 0.7529], ["O", 0.6223, 0.0778, 0.4574], ["La", 0.7282, 0.6854, 0.6623], ["La", 0.8028, 0.3154, 0.5951], ["O", 0.0395, 0.5479, 0.6962], ["La", 0.7933, 0.0134, 0.6241], ["O", 0.3709, 0.8495, 0.8938], ["La", 0.7841, 0.5299, 0.8679], ["O", 0.6662, 0.18, 0.8466], ["O", 0.6634, 0.424, 0.5587], ["O", 0.1661, 0.5443, 0.9501], ["Ti", 0.9898, 0.7314, 0.8556], ["O", 0.306, 0.5149, 0.7275], ["O", 0.1139, 0.8043, 0.5339], ["O", 0.6195, 0.3847, 0.8859], ["La", 0.3135, 0.0752, 0.5125], ["La", 0.9595, 0.8856, 0.7587], ["Ti", 0.238, 0.7174, 0.5404], ["La", 0.4725, 0.5096, 0.7769], ["La", 0.0981, 0.2108, 0.6662], ["La", 0.2169, 0.935, 0.8564], ["O", 0.592, 0.6707, 0.7883], ["O", 0.5789, 0.5595, 0.7129], ["O", 0.9431, 0.3671, 0.4571], ["O", 0.3903, 0.8624, 0.9808], ["La", 0.2589, 0.7374, 0.9376], ["O", 0.9129, 0.8372, 0.8844], ["La", 0.7328, 0.2294, 0.9208], ["La", 0.8298, 0.167, 0.7223], ["O", 0.1315, 0.8453, 0.7343], ["La", 0.5331, 0.1655, 0.6808], ["O", 0.5902, 0.0514, 0.6175], ["O", 0.2363, 0.2973, 0.7157], ["O", 0.8636, 0.338, 0.9776], ["O", 0.8501, 0.8171, 0.636], ["O", 0.4141, 0.4384, 0.5458], ["O", 0.5775, 0.9523, 0.8036], ["O", 0.5897, 0.8081, 0.6731], ["O", 0.0573, 0.8144, 0.8135], ["La", 0.5067, 0.8478, 0.6044], ["La", 0.4324, 0.089, 0.8041], ["O", 0.2029, 0.0559, 0.6592], ["O", 0.6897, 0.4359, 0.8085], ["O", 0.5061, 0.162, 0.5337], ["O", 0.2441, 0.0782, 0.7782], ["O", 0.7009, 0.0557, 0.6909], ["La", 0.998, 0.4488, 0.9327], ["O", 0.7366, 0.2974, 0.4877], ["La", 0.4956, 0.4584, 0.6045], ["O", 0.3357, 0.7862, 0.5731], ["O", 0.3463, 0.8535, 0.6543], ["O", 0.8666, 0.6771, 0.8222], ["La", 0.2419, 0.203, 0.9193], ["O", 0.8684, 0.8691, 0.9793], ["La", 0.2837, 0.9539, 0.7133], ["O", 0.9828, 0.584, 0.8825], ["O", 0.0289, 0.0936, 0.7263], ["O", 0.011, 0.0533, 0.8069], ["La", 0.9958, 0.1094, 0.5349], ["La", 0.4802, 0.9896, 0.9234], ["La", 0.1392, 0.5478, 0.6233], ["O", 0.1984, 0.3716, 0.6468], ["O", 0.157, 0.7318, 0.8747], ["O", 0.8899, 0.7089, 0.5616], ["O", 0.1245, 0.0982, 0.4664], ["O", 0.9789, 0.9524, 0.5889], ["O", 0.3726, 0.7792, 0.7367], ["La", 0.2128, 0.5358, 0.865], ["La", 0.5348, 0.5374, 0.9284], ["O", 0.9305, 0.3152, 0.5422], ["Ti", 0.3152, 0.4071, 0.6863], ["O", 0.2329, 0.0207, 0.9464], ["O", 0.2997, 0.685, 0.4923], ["O", 0.3611, 0.3469, 0.9688], ["O", 0.1331, 0.5538, 0.8023], ["La", 0.6988, 0.6499, 0.5404], ["O", 0.9189, 0.9866, 0.4857], ["O", 0.3682, 0.5898, 0.9069], ["O", 0.6519, 0.8549, 0.5575], ["O", 0.5773, 0.7045, 0.9653], ["O", 0.0831, 0.8108, 0.9577], ["O", 0.6684, 0.9749, 0.9518], ["O", 0.7879, 0.5059, 0.702], ["O", 0.4787, 0.3153, 0.8105], ["O", 0.6123, 0.5945, 0.4655], ["O", 0.3654, 0.0906, 0.8717], ["O", 0.7757, 0.5462, 0.9402], ["La", 0.2059, 0.9318, 0.6064], ["O", 0.3358, 0.5366, 0.6467], ["O", 0.4685, 0.0504, 0.73], ["O", 0.8463, 0.5414, 0.5069], ["O", 0.0871, 0.5659, 0.4703], ["O", 0.9672, 0.3312, 0.7114], ["O", 0.2828, 0.2609, 0.4922], ["O", 0.7739, 0.7791, 0.4895], ["O", 0.7933, 0.0081, 0.7678], ["La", 0.2267, 0.7258, 0.7801], ["Ti", 0.6124, 0.3238, 0.8357], ["La", 0.4189, 0.6878, 0.6842], ["O", 0.5459, 0.1923, 0.9501], ["O", 0.3665, 0.6076, 0.8181], ["La", 0.7284, 0.7889, 0.9272], ["La", 0.7598, 0.6146, 0.7674], ["Ti", 0.9275, 0.4552, 0.683], ["O", 0.0899, 0.7477, 0.6192], ["Ti", 0.6363, 0.4211, 0.6943], ["O", 0.6238, 0.8956, 0.8807], ["O", 0.5941, 0.6478, 0.6072], ["O", 0.4186, 0.4388, 0.4621], ["O", 0.6667, 0.3969, 0.6435], ["La", 0.749, 0.9969, 0.8392], ["O", 0.9406, 0.4385, 0.6299], ["La", 0.4966, 0.7734, 0.8407], ["O", 0.3974, 0.9313, 0.4642], ["O", 0.858, 0.0982, 0.8941], ["Ti", 0.4893, 0.1283, 0.5858]]}, "structure_after_r2scan": {"lattice_angstrom": [[11.782, 0.0, 0.0], [0.0, 11.782, 0.0], [0.0, 0.0, 33.782]], "sites_fractional": [["Ga", 0.0083, 0.0199, 0.4419], ["In", 0.2303, 0.2192, 0.4373], ["Ga", 0.0071, 0.479, 0.4322], ["In", 0.3016, 0.7894, 0.4405], ["Ga", 0.5005, 0.002, 0.4286], ["In", 0.7221, 0.2164, 0.4305], ["Ga", 0.5113, 0.5236, 0.4317], ["In", 0.716, 0.7176, 0.4334], ["As", 0.1276, 0.3649, 0.3903], ["As", 0.3824, 0.1296, 0.3897], ["As", 0.1148, 0.8691, 0.4014], ["As", 0.3883, 0.6413, 0.3904], ["As", 0.6118, 0.3733, 0.3909], ["As", 0.891, 0.1262, 0.3927], ["As", 0.6143, 0.8671, 0.3893], ["As", 0.8871, 0.6214, 0.3947], ["Ga", 0.0002, 0.2504, 0.3479], ["In", 0.2433, 0.9939, 0.351], ["Ga", 0.0017, 0.7503, 0.3513], ["In", 0.2553, 0.5044, 0.3494], ["Ga", 0.4988, 0.2531, 0.3472], ["In", 0.7538, 0.9996, 0.3494], ["Ga", 0.5016, 0.7516, 0.3452], ["In", 0.7516, 0.4979, 0.3494], ["As", 0.1151, 0.125, 0.3052], ["As", 0.385, 0.375, 0.3052], ["As", 0.1151, 0.625, 0.3052], ["As", 0.385, 0.875, 0.3052], ["As", 0.6151, 0.125, 0.3052], ["As", 0.885, 0.375, 0.3052], ["As", 0.6151, 0.625, 0.3052], ["As", 0.885, 0.875, 0.3052], ["Ga", 0.0, 0.0, 0.2616], ["In", 0.25, 0.25, 0.2616], ["Ga", 0.0, 0.5, 0.2616], ["In", 0.25, 0.75, 0.2616], ["Ga", 0.5, 0.0, 0.2616], ["In", 0.75, 0.25, 0.2616], ["Ga", 0.5, 0.5, 0.2616], ["In", 0.75, 0.75, 0.2616], ["As", 0.1151, 0.375, 0.218], ["As", 0.385, 0.125, 0.218], ["As", 0.1151, 0.875, 0.218], ["As", 0.385, 0.625, 0.218], ["As", 0.6151, 0.375, 0.218], ["As", 0.885, 0.125, 0.218], ["As", 0.6151, 0.875, 0.218], ["As", 0.885, 0.625, 0.218], ["Ga", 0.0, 0.25, 0.1744], ["In", 0.25, 0.0, 0.1744], ["Ga", 0.0, 0.75, 0.1744], ["In", 0.25, 0.5, 0.1744], ["Ga", 0.5, 0.25, 0.1744], ["In", 0.75, 0.0, 0.1744], ["Ga", 0.5, 0.75, 0.1744], ["In", 0.75, 0.5, 0.1744], ["As", 0.1151, 0.125, 0.1308], ["As", 0.385, 0.375, 0.1308], ["As", 0.1151, 0.625, 0.1308], ["As", 0.385, 0.875, 0.1308], ["As", 0.6151, 0.125, 0.1308], ["As", 0.885, 0.375, 0.1308], ["As", 0.6151, 0.625, 0.1308], ["As", 0.885, 0.875, 0.1308], ["Ga", 0.9973, 0.0037, 0.0901], ["In", 0.2465, 0.2516, 0.0867], ["Ga", 0.0011, 0.5012, 0.086], ["In", 0.2486, 0.7472, 0.0873], ["Ga", 0.4985, 0.005, 0.0894], ["In", 0.7396, 0.2582, 0.0857], ["Ga", 0.4974, 0.5004, 0.0859], ["In", 0.7557, 0.7439, 0.086], ["As", 0.1043, 0.3678, 0.0419], ["As", 0.3908, 0.1314, 0.0454], ["As", 0.1119, 0.8828, 0.0478], ["As", 0.3725, 0.6137, 0.0415], ["As", 0.6032, 0.3799, 0.0372], ["As", 0.8738, 0.1181, 0.0472], ["As", 0.607, 0.8736, 0.0486], ["As", 0.897, 0.6278, 0.0391], ["Ga", 0.9679, 0.2473, 0.0023], ["In", 0.2706, 0.9822, 0.0081], ["Ga", 0.9867, 0.7929, 0.9987], ["In", 0.2493, 0.4733, 0.9954], ["Ga", 0.4684, 0.2595, 0.9925], ["In", 0.7455, 0.9856, 0.0049], ["Ga", 0.4832, 0.7606, 0.0065], ["In", 0.7653, 0.4887, 0.9986], ["O", 0.1161, 0.3541, 0.8888], ["Ti", 0.9487, 0.7968, 0.596], ["O", 0.8778, 0.179, 0.6477], ["O", 0.8575, 0.3488, 0.8877], ["La", 0.9538, 0.0003, 0.9311], ["O", 0.534, 0.2493, 0.6058], ["O", 0.6138, 0.6445, 0.8847], ["La", 0.2616, 0.4675, 0.5004], ["O", 0.4669, 0.3659, 0.6776], ["O", 0.3204, 0.8912, 0.8116], ["O", 0.7844, 0.0991, 0.5627], ["O", 0.0325, 0.1887, 0.9581], ["La", 0.6236, 0.9067, 0.7373], ["O", 0.0626, 0.2725, 0.7904], ["O", 0.1602, 0.0724, 0.5567], ["La", 0.5276, 0.3229, 0.5082], ["La", 0.9617, 0.7023, 0.4948], ["Ti", 0.8436, 0.3875, 0.4994], ["Ti", 0.1001, 0.1311, 0.7712], ["O", 0.7825, 0.773, 0.7312], ["O", 0.6603, 0.2861, 0.7133], ["La", 0.707, 0.9776, 0.5094], ["La", 0.9868, 0.2249, 0.8549], ["O", 0.196, 0.5829, 0.5561], ["O", 0.3808, 0.0425, 0.5856], ["O", 0.0936, 0.0863, 0.8896], ["La", 0.12, 0.429, 0.7508], ["O", 0.6217, 0.0776, 0.4522], ["La", 0.7173, 0.6756, 0.6599], ["La", 0.7853, 0.3208, 0.5951], ["O", 0.0425, 0.5432, 0.6939], ["La", 0.7938, 0.0122, 0.6258], ["O", 0.3478, 0.8535, 0.895], ["La", 0.7674, 0.5214, 0.8678], ["O", 0.6307, 0.1718, 0.8452], ["O", 0.6576, 0.4264, 0.5552], ["O", 0.149, 0.5505, 0.9531], ["Ti", 0.9687, 0.7284, 0.8557], ["O", 0.3071, 0.5096, 0.7253], ["O", 0.1052, 0.8041, 0.5266], ["O", 0.6034, 0.3807, 0.8876], ["La", 0.3107, 0.0625, 0.5159], ["La", 0.9508, 0.8899, 0.7577], ["Ti", 0.2313, 0.7248, 0.5367], ["La", 0.4598, 0.5127, 0.7798], ["La", 0.0899, 0.2135, 0.6648], ["La", 0.188, 0.9353, 0.856], ["O", 0.5779, 0.6709, 0.7898], ["O", 0.5706, 0.5531, 0.7156], ["O", 0.9264, 0.3629, 0.4557], ["O", 0.3773, 0.8546, 0.9827], ["La", 0.2431, 0.7402, 0.9381], ["O", 0.8884, 0.8359, 0.8844], ["La", 0.7218, 0.223, 0.9211], ["La", 0.825, 0.1692, 0.7231], ["O", 0.1241, 0.8484, 0.7351], ["La", 0.5343, 0.1555, 0.6786], ["O", 0.5906, 0.0218, 0.6181], ["O", 0.2301, 0.2986, 0.7119], ["O", 0.8538, 0.3386, 0.9792], ["O", 0.8412, 0.8097, 0.6349], ["O", 0.4048, 0.4289, 0.5457], ["O", 0.564, 0.9427, 0.8042], ["O", 0.5803, 0.7951, 0.674], ["O", 0.0358, 0.8089, 0.8134], ["La", 0.4962, 0.8403, 0.6035], ["La", 0.4205, 0.0835, 0.8054], ["O", 0.1905, 0.0543, 0.6599], ["O", 0.67, 0.428, 0.8092], ["O", 0.5225, 0.122, 0.5285], ["O", 0.2485, 0.0945, 0.7696], ["O", 0.7, 0.0514, 0.6913], ["La", 0.9828, 0.4493, 0.9332], ["O", 0.7195, 0.2981, 0.485], ["La", 0.4929, 0.462, 0.603], ["O", 0.3234, 0.8167, 0.565], ["O", 0.3373, 0.8462, 0.6526], ["O", 0.8484, 0.6698, 0.8239], ["La", 0.2281, 0.2073, 0.9201], ["O", 0.8517, 0.8544, 0.9813], ["La", 0.279, 0.9537, 0.713], ["O", 0.9675, 0.5837, 0.883], ["O", 0.0168, 0.0908, 0.7268], ["O", 0.0365, 0.0466, 0.8086], ["La", 0.9827, 0.1066, 0.5363], ["La", 0.4552, 0.9974, 0.9227], ["La", 0.1327, 0.5457, 0.6215], ["O", 0.2007, 0.3658, 0.6415], ["O", 0.1385, 0.7309, 0.8744], ["O", 0.8776, 0.7091, 0.559], ["O", 0.1265, 0.0979, 0.466], ["O", 0.97, 0.9485, 0.5879], ["O", 0.3614, 0.7783, 0.738], ["La", 0.1965, 0.538, 0.8649], ["La", 0.5171, 0.5321, 0.9293], ["O", 0.9118, 0.3134, 0.5415], ["Ti", 0.311, 0.4053, 0.6821], ["O", 0.2805, 0.0543, 0.9539], ["O", 0.2976, 0.6832, 0.4899], ["O", 0.3583, 0.3525, 0.9689], ["O", 0.1261, 0.5516, 0.8008], ["La", 0.6838, 0.6523, 0.5355], ["O", 0.9098, 0.0005, 0.4841], ["O", 0.3517, 0.5891, 0.909], ["O", 0.6239, 0.8472, 0.5493], ["O", 0.5673, 0.6996, 0.9665], ["O", 0.0727, 0.8368, 0.9558], ["O", 0.7293, 0.024, 0.9464], ["O", 0.7861, 0.5091, 0.7043], ["O", 0.453, 0.3243, 0.8136], ["O", 0.6085, 0.6062, 0.463], ["O", 0.3487, 0.0943, 0.8718], ["O", 0.7687, 0.5477, 0.9406], ["La", 0.1963, 0.933, 0.6073], ["O", 0.3269, 0.54, 0.645], ["O", 0.468, 0.0457, 0.7272], ["O", 0.8347, 0.5403, 0.5035], ["O", 0.0825, 0.5539, 0.4712], ["O", 0.9627, 0.3317, 0.7109], ["O", 0.3025, 0.2509, 0.4925], ["O", 0.7741, 0.7842, 0.486], ["O", 0.7878, 0.0142, 0.7709], ["La", 0.2141, 0.7298, 0.7815], ["Ti", 0.5887, 0.3206, 0.8373], ["La", 0.4088, 0.6828, 0.6864], ["O", 0.5369, 0.1869, 0.9518], ["O", 0.3533, 0.6146, 0.8204], ["La", 0.7154, 0.7762, 0.9274], ["La", 0.7456, 0.6146, 0.7674], ["Ti", 0.9228, 0.4568, 0.683], ["O", 0.0821, 0.7445, 0.615], ["Ti", 0.6263, 0.424, 0.6922], ["O", 0.6063, 0.8934, 0.8864], ["O", 0.5822, 0.6509, 0.603], ["O", 0.4223, 0.4371, 0.4628], ["O", 0.6703, 0.4429, 0.6421], ["La", 0.7295, 0.9939, 0.8399], ["O", 0.9349, 0.4396, 0.6298], ["La", 0.4808, 0.7746, 0.8425], ["O", 0.3925, 0.9323, 0.4616], ["O", 0.8473, 0.1059, 0.8828], ["Ti", 0.5151, 0.1132, 0.5824]]}, "definitions": "The barrier for holes is the channel's valence edge less the insulator's, and that for electrons is the insulator's conduction edge less the channel's. By our own rule, the glass's valence edge passes over one filled level for every 20 anions, which in oxides usually puts it 0.2 to 0.7 eV under the highest, and with nitrogen can put it further. Its conduction edge passes over up to as many empty levels that are spread over fewer than ten atoms.", "run_times": ["r²SCAN and HSE06 on the channel's crystal in our DFT code (8 atoms): 279 s on 16 vCPUs (AMD EPYC).", "melt, quench and vibrations of the glass with PET-MAD, 6 runs (91 atoms): 893 to 1,368 s each on 4 vCPUs (AMD EPYC, Intel Xeon).", "r²SCAN relaxation of the glass in our DFT code, 6 runs (91 atoms): 183 to 804 s each on 16 vCPUs (AMD EPYC, Intel Xeon).", "levels of the glass in our DFT code, once with HSE06 and twice with dielectric-dependent PBE0, 6 runs (91 atoms): 216 to 385 s each on 16 vCPUs (AMD EPYC).", "melt and quench of the insulator on the channel with PET-MAD, 10 runs (230 atoms): 538 to 1,530 s each on 16 vCPUs (AMD EPYC, Intel Xeon).", "r²SCAN relaxation of the stack in our DFT code, 10 runs (230 atoms): 314 to 923 s each on 16 vCPUs (AMD EPYC)."]}